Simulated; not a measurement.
{"formula": "Ir3Si2", "space_group": "P-3m1", "property": "vacancy", "of": {"defect": "Ir vacancy", "site": ["Ir", "1a", 0, 0, 0], "charge": 0}, "method": {"name": "r²SCAN supercell, relaxed in a fixed cell", "program": "dft", "known_error": "In 25 pure metals the vacancy's energy was 0.3 eV from the measured one on average and up to 1.1 eV off; no alloy or metallic compound was checked, and of magnetic compounds only two oxides, whose O vacancies were 0.3 and 0.9 eV too high."}, "notes": ["It is in a supercell of 60 atoms that repeats every 9.5 Å.", "In the compound the chemical potential of Ir is at most its element's, and wherever it is lower, the vacancy costs less by as much.", "An element's sites are numbered in the order in which the structure lists them.", "The values leave out spin–orbit coupling."], "values": {"formation_energy_with_its_atom_put_in_its_element_eV": 2.1, "the_same_with_no_atom_moved_eV": 2.3, "element_as": "fcc Ir (space group Fm-3m)", "change_of_net_moment_muB": 0.0}, "structure": {"cell": {"a": 3.976, "c": 5.152}, "sites": [["Ir", "1a", 0, 0, 0], ["Ir", "2d", "1/3", "2/3", 0.3272], ["Si", "2d", "1/3", "2/3", 0.7952]], "relaxed_in": "r²SCAN", "starting_structure": "a calculated one from the Open Quantum Materials Database"}, "ground_state": {"method": "r²SCAN", "program": "dft", "energy_above_hull_meV_per_atom": 0, "magnetic_order": "none"}, "notes_on_the_results": {"notes": ["Of the sites that DFT relaxed, the cheapest is Ir1.", "Relaxing moves the nearest atoms: 6 Si by 0.04 Å inwards; 6 Ir by 0.05 Å inwards.", "A learned potential (PET-OMat) gave DFT its first guesses, and found no other low minimum by pushing the atoms around this vacancy. Also relaxed: Ir2, 0.19 eV higher (its largest move is Si's 0.46 Å). That comparison is only on the relaxation's coarser k-points."]}, "run_times": {"this_property": ["The learned potential PET-OMat, relaxations of a supercell with a vacancy (59 atoms, 2 defect positions): 47 s on 16 vCPUs (AMD EPYC).", "r²SCAN relaxation in a fixed cell, 2 runs (59 atoms, 3×3×3 k-mesh, 5 steps): 48 s to 3.2 min each on 4 vCPUs (Intel Xeon).", "r²SCAN relaxation in a fixed cell, 2 runs (3×3×3 k-mesh): 19 s (60 atoms, 4 steps) and 35 s (59 atoms, 7 steps) on 16 vCPUs.", "r²SCAN single point, 4 runs: from 3 s (5 atoms, 324 k-points) to 1.9 min (59 atoms, 3×3×3 k-mesh, spin-polarised) on 4 vCPUs, summing to 4.1 min.", "r²SCAN single point, 6 runs (59 atoms): from 16 s (3×3×3 k-mesh) to 61 s (196 k-points) on 16 vCPUs, summing to 3.6 min.", "r²SCAN single point (59 atoms, 3×3×3 k-mesh, spin-polarised): 4 s on one H100 GPU.", "Together these used 2.0 vCPU-hours and 4 s of an H100.", "Its runs, timed or not, include those on the perfect crystal, but not any shared ones behind its element's energy."]}}